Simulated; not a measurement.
{"formula": "Mn2TeSe3", "space_group": "Pm", "property": "plasma frequency and Fermi velocity", "method": {"name": "r²SCAN+rVV10", "program": "The DFT code and BoltzTraP2 26.3.1", "known_error": "In our tests on 28 metals, its plasma frequencies missed the measured ones by 13% in the median and were mostly too high, most of all in the magnets Fe and FeSn, at 1.7 and 2.6 times the measured."}, "notes": ["BoltzTraP2 interpolated the bands from 1110 irreducible k-points. The sums over the Fermi surface are at 300 K, without spin–orbit coupling. The plasma frequency is Drude's, unscreened. All electrons are taken to have one mean free path λ, which isn't calculated. Correlations that make electrons heavier are left out.", "These are the figures of the magnetic order that is given, and can change much with that order.", "The remaining notes are on the crystal's structure and ground state.", "Without a U, r²SCAN+rVV10 can turn an insulating sulfide or selenide with moments into a metal, as r²SCAN did GaV₄S₈ in our tests, though most such metals had no gap in HSE06 either.", "r²SCAN+rVV10 can give a metal moments that are too large, or that the real one lacks, and can choose the wrong order.", "r²SCAN's large moments on Mn made several metals' volumes over 5% too large in our tests."], "values": {"plasma_frequency_eV": 3.0, "rms_fermi_velocity_1e5_m_per_s": 4.78, "resistivity_times_mean_free_path_1e-16_ohm_m2": 27.6, "lowest_plasma_frequency_eV": 2.85, "highest_plasma_frequency_eV": 3.12, "resistivity_times_mean_free_path_along_best_axis_1e-16_ohm_m2": 25.7, "resistivity_times_mean_free_path_along_worst_axis_1e-16_ohm_m2": 30.5, "spin_polarisation_of_current_percent": 72}, "structure": {"cell": {"a": 6.346, "b": 3.644, "c": 5.757, "beta": 89.88}, "sites": [["Mn", "1a", 0, 0, 0], ["Mn", "1b", 0.4793, 0.5, 0.0057], ["Te", "1a", 0.6567, 0, 0.7233], ["Se", "1a", 0.3244, 0, 0.2478], ["Se", "1b", 0.1588, 0.5, 0.7596], ["Se", "1b", 0.8201, 0.5, 0.2232]], "relaxed_in": "r²SCAN+rVV10", "starting_structure": "a calculated one from the Open Quantum Materials Database"}, "ground_state": {"method": "r²SCAN+rVV10", "program": "dft", "energy_above_hull_meV_per_atom": 42, "magnetic_order": "ferromagnetic"}, "notes_on_the_results": {"notes": ["The plasma frequency is 3.12 eV along b, 3.03 at 2° from the normal to the bc plane and 2.85 at 2° from c, with a root mean square of 3.00.", "The resistivity times λ is 25.7 × 10⁻¹⁶ Ω m² along b, 27.0 along a and 30.5 along c, with a harmonic mean of 27.6.", "The mean plasma frequency is 2.78 eV for the majority spin and 1.13 eV for the minority spin, which add in squares. In these sums the two spins have 0.29 and 0.05 states per eV and atom, with root-mean-square velocities of 4.77 and 4.81 × 10⁵ m/s. With one relaxation time, the current's spin polarisation is 72%, in favour of the majority spin."]}, "run_times": {"this_property": ["r²SCAN+rVV10 single point with band energies, 6 runs (6 atoms, 768 k-points, spin-polarised): from 30 s (bands at 155 k-points) to 44 s (bands at 555 k-points) on 16 vCPUs, summing to 3.7 min.", "BoltzTraP2, band interpolation and Boltzmann transport, 3 runs (6 atoms, 9 bands): from 6 s (155 irreducible k-points) to 9 s (1,110 irreducible k-points) on 4 vCPUs (AMD EPYC), summing to 21 s.", "Together these used 60 vCPU-minutes."]}}